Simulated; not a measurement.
{"material": "Nb₃Ir on 6H-SiC(0001)", "family": "contacts to silicon carbide", "design": {"semiconductor": "6H-SiC", "face": "(0001)", "contact": "Nb3Ir"}, "name": "Nb₃Ir on 6H-SiC(0001)", "semiconductor": "6H-SiC", "semiconductor_face": "(0001)", "contact": "Nb3Ir", "contact_structure": "relaxed from COD 4124664", "contact_space_group": "Pm-3n", "spin": "none, so any magnetic order is left out", "terminating_element": null, "segregated_element": null, "method": "Periodic cells of alternating semiconductor and contact, each with two interfaces and its own orientation of the contact, which takes the strain. The learned potential PET-MAD chose each cell's endings and arrangement. Our DFT code then relaxed all but the semiconductor's middle in r²SCAN (PAW, 480 eV). A barrier joins r²SCAN's Fermi level to the bulk's HSE06 band edges through the electrostatic potential in that middle, with spin–orbit coupling in the valence edge. It is the named face's, and the interface energy is the mean of that face's and the opposite one's. The interface energy is against the bulk semiconductor and the strained contact, whose strain energy is the learned potential's, at the chemical potentials given, which are in the middle of any range that is left free, and against the pure element for any added atoms. That with no reservoir has each cell at the potentials that favour it least, of those that the two crystals allow. A relaxation has settled once its forces are under 0.12 eV/Å and the next step promises under 0.03 eV, or once they are under 0.35 eV/Å and two steps have gained under 0.03 eV.", "check_against_measurements": {"summary": "This method failed its comparison with measurements on such contacts. Against 8 published barriers of cleanly laid or reacted contacts on bare 6H-SiC, it was 0.39 eV off (root mean square), and 0.18 eV too high on average. Seven more, on oxygen-covered 3C-SiC, were 0.71 eV too low. Over all 15, the difference between two contacts was 0.51 eV off, which is worse than the 0.41 eV of predicting none, and had the right sign in only 12 of 23 pairs that differ by 0.2 eV or more. Most compounds, and interface energies, are unchecked. The calculated gaps are 0.11 to 0.14 eV under the measured ones in Hara's thesis (Kyoto University). So these values are this method's, and aren't known to be a real contact's.", "properties": {}}, "notes": ["with one cell, the barrier is that of the arrangement found, and another search could give a different one", "on this polar face the barrier is rough, as the potential's slope in the semiconductor's middle is followed in a straight line to the face", "every interface is clean and at 0 K; the search lets the outer 3 to 4 Å of each crystal mix, which for a reactive metal can take up most or all of the contact, as that may be only 11 Å thick", "the search is short and can miss the lowest arrangement, and the barriers have no image lowering or band bending", "the k-mesh is shifted to leave out the zone's centre, so states at a band's very edge aren't sampled; a negative barrier means that the Fermi level lies in the band, and its size is rough", "VASP supplied the band edges' small steps from the k-mesh to the true extrema, and the spin–orbit shift", "the search could add or remove outer atoms, so the element that meets the contact needn't be the one that usually ends this face"], "electron_barrier_eV": 0.99, "hole_barrier_eV": 1.92, "hse06_band_gap_eV": 2.91, "interface_energy_J_per_m2": 1.67, "interface_energy_with_no_reservoir_J_per_m2": 2.06, "values_are": "means over the cells", "cells_without_a_result": 0, "barrier_standard_error_eV": 0.27, "barrier_standard_error_is": "from the 0.27 eV by which such a contact's cells usually scatter", "chemical_potentials_against_the_elements_eV": {"Si": -0.36, "C": -0.36, "Nb": -0.33, "Ir": -0.98}, "cells": [{"contact_face": "(210)", "contact_strains_percent": [6.9, 3.5], "area_angstrom2": 65.6, "formula": "C64Ir10Nb31Si72", "electron_barrier_eV": 0.99, "hole_barrier_eV": 1.92, "interface_energy_J_per_m2": 1.67, "rough_electron_barrier_at_the_opposite_face_eV": 1.2, "k_mesh": [6, 2, 1], "largest_force_eV_per_angstrom": 0.088, "relaxation_settled": true, "thickest_mixed_layer_angstrom": 0.0, "contact_atoms": 41, "contact_atoms_over_3.6_angstrom_from_the_semiconductors": 23, "structure_from_the_learned_potential": {"lattice_angstrom": [[0.0, 5.329, 0.0], [-12.307, 0.0, 0.0], [4.469, 1.452, 33.365]], "species": ["Nb", "Ir", "Nb", "Nb", "Nb", "Nb", "Nb", "Nb", "Ir", "Ir", "Nb", "Si", "Si", "Si", "Si", "Si", "Si", "Si", "C", "C", "C", "C", "C", "C", "C", "C", "Si", "Si", "Si", "Si", "Si", "Si", "Si", "Si", "C", "C", "C", "C", "C", "C", "C", "C", "Si", "Si", "Si", "Si", "Si", "Si", "Si", "Si", "C", "C", "C", "C", "C", "C", "C", "C", "Si", "Si", "Si", "Si", "Si", "Si", "Si", "Si", "C", "C", "C", "C", "C", "C", "C", "C", "Si", "Si", "Si", "Si", "Si", "Si", "Si", "Si", "C", "C", "C", "C", "C", "C", "C", "C", "Si", "Si", "Si", "Si", "Si", "Si", "Si", "Si", "C", "C", "C", "C", "C", "C", "C", "C", "Si", "Si", "Si", "Si", "Si", "Si", "Si", "Si", "C", "C", "C", "C", "C", "C", "C", "C", "Si", "Si", "Si", "Si", "Si", "Si", "Si", "Si", "C", "C", "C", "C", "C", "C", "C", "C", "Si", "Si", "Si", "Si", "Si", "Si", "Si", "Si", "Si", "Nb", "Nb", "Nb", "Ir", "Nb", "Nb", "Nb", "Ir", "Nb", "Nb", "Nb", "Nb", "Nb", "Ir", "Nb", "Ir", "Nb", "Nb", "Ir", "Nb", "Nb", "Nb", "Nb", "Ir", "Nb", "Nb", "Ir", "Nb", "Nb", "Nb"], "cartesian_positions_angstrom": [[-6.925, 1.144, -13.448], [-11.752, 1.24, -13.043], [-4.551, 1.008, -11.97], [-9.615, 5.313, -11.859], [-9.488, 2.673, -11.828], [-6.524, 3.782, -11.684], [-0.085, 3.878, -11.733], [-1.739, 1.188, -11.509], [-2.983, 3.771, -11.453], [-7.301, 1.036, -10.933], [-11.821, 1.415, -10.104], [-4.696, 4.342, -9.856], [-8.079, 4.371, -9.771], [-10.751, 4.138, -9.756], [-3.348, 1.976, -9.74], [-1.492, 4.644, -9.752], [-5.766, 2.129, -9.656], [-9.24, 1.53, -9.601], [-4.616, 4.489, -7.923], [-12.288, 1.754, -7.913], [-7.742, 4.409, -7.883], [-1.549, 4.45, -7.888], [-3.085, 1.834, -7.861], [-10.77, 4.383, -7.846], [-6.115, 1.834, -7.825], [-9.214, 1.724, -7.763], [-1.5, 2.656, -7.296], [-6.17, 0.02, -7.303], [-12.307, -0.0, -7.261], [-3.082, 0.037, -7.273], [-10.788, 2.615, -7.218], [-7.683, 2.654, -7.212], [-4.593, 2.724, -7.19], [-9.25, 5.275, -7.181], [-9.236, -0.019, -5.315], [-10.771, 2.651, -5.33], [-6.162, 5.333, -5.383], [-7.69, 2.663, -5.331], [-3.081, 5.34, -5.37], [-4.609, 2.686, -5.323], [-0.001, -0.009, -5.357], [-1.532, 2.664, -5.375], [-10.779, 4.427, -4.71], [-0.005, 1.768, -4.724], [-7.688, 4.438, -4.712], [-9.233, 1.769, -4.71], [-4.618, 4.459, -4.72], [-6.149, 1.779, -4.719], [-1.54, 4.437, -4.732], [-3.067, 1.786, -4.723], [-10.768, 4.441, -2.831], [0.0, 1.776, -2.831], [-7.692, 4.441, -2.831], [-9.23, 1.776, -2.831], [-4.615, 4.441, -2.831], [-6.153, 1.776, -2.831], [-1.538, 4.441, -2.831], [-3.077, 1.776, -2.831], [0.0, 3.553, -2.204], [-1.538, 0.888, -2.204], [-9.23, 3.553, -2.204], [-10.768, 0.888, -2.204], [-6.153, 3.553, -2.204], [-7.692, 0.888, -2.204], [-3.077, 3.553, -2.204], [-4.615, 0.888, -2.204], [0.0, 3.553, -0.317], [-1.538, 0.888, -0.317], [-9.23, 3.553, -0.317], [-10.768, 0.888, -0.317], [-6.153, 3.553, -0.317], [-7.692, 0.888, -0.317], [-3.077, 3.553, -0.317], [-4.615, 0.888, -0.317], [-9.23, 0.0, 0.314], [-10.768, 2.664, 0.314], [-6.153, 5.329, 0.314], [-7.692, 2.664, 0.314], [-3.077, 5.329, 0.314], [-4.615, 2.664, 0.314], [0.0, 0.0, 0.314], [-1.538, 2.664, 0.314], [-9.23, 0.0, 2.206], [-10.768, 2.664, 2.206], [-6.153, 5.329, 2.206], [-7.692, 2.664, 2.206], [-3.077, 5.329, 2.206], [-4.615, 2.664, 2.206], [0.0, 0.0, 2.206], [-1.538, 2.664, 2.206], [0.0, 3.553, 2.831], [-1.538, 0.888, 2.831], [-9.23, 3.553, 2.831], [-10.768, 0.888, 2.831], [-6.153, 3.553, 2.831], [-7.692, 0.888, 2.831], [-3.077, 3.553, 2.831], [-4.615, 0.888, 2.831], [0.001, 3.561, 4.717], [-1.54, 0.894, 4.716], [-9.228, 3.549, 4.725], [-10.761, 0.891, 4.718], [-6.155, 3.554, 4.729], [-7.69, 0.884, 4.729], [-3.077, 3.55, 4.723], [-4.619, 0.886, 4.724], [-10.764, 4.445, 5.343], [0.006, 1.782, 5.327], [-7.697, 4.436, 5.359], [-9.224, 1.773, 5.358], [-4.611, 4.439, 5.347], [-6.156, 1.778, 5.35], [-1.541, 4.45, 5.337], [-3.082, 1.77, 5.348], [-12.294, 1.786, 7.199], [-1.544, 4.456, 7.225], [-10.764, 4.448, 7.23], [-6.156, 1.78, 7.246], [-4.609, 4.44, 7.248], [-3.088, 1.766, 7.251], [-9.22, 1.772, 7.262], [-7.702, 4.434, 7.264], [-1.523, 2.669, 7.805], [-12.3, 0.018, 7.837], [-6.154, 5.327, 7.843], [-10.767, 2.674, 7.858], [-4.626, 2.67, 7.87], [-3.076, 5.315, 7.896], [-9.245, 5.328, 7.899], [-7.687, 2.658, 7.908], [-1.517, 2.674, 9.655], [-12.298, 0.035, 9.712], [-6.158, 5.317, 9.712], [-10.766, 2.689, 9.74], [-4.623, 2.67, 9.788], [-9.261, 5.332, 9.824], [-7.67, 2.648, 9.824], [-3.088, 5.305, 9.87], [-3.06, 1.8, 10.275], [0.004, 1.813, 10.411], [-1.461, 4.421, 10.377], [-7.687, 4.469, 10.389], [-10.826, 4.442, 10.453], [-9.272, 1.795, 10.427], [-6.097, 1.703, 10.454], [-4.695, 4.439, 10.518], [-2.127, 2.62, 12.261], [-7.668, 2.695, 12.314], [-9.138, 5.313, 12.501], [-2.821, 5.309, 12.546], [-5.719, 5.279, 12.761], [-12.2, 3.996, 12.875], [-12.236, 1.37, 13.056], [-4.835, 2.647, 13.105], [-9.867, 2.633, 13.865], [-2.45, 2.627, 14.645], [-4.205, 5.302, 14.839], [-7.256, 1.314, 14.82], [-7.249, 3.997, 14.847], [-10.298, 5.269, 14.949], [-1.22, 5.241, 15.066], [0.044, 2.655, 15.67], [-4.918, 2.638, 15.949], [-9.776, 2.627, 16.53], [-11.693, 5.302, 17.211], [-8.59, 5.31, 17.106], [-2.409, 1.289, 17.244], [-2.418, 3.985, 17.267], [-5.486, 5.312, 17.097], [-7.379, 2.644, 17.669], [0.05, 2.605, 18.409], [-4.893, 2.648, 18.719], [-6.814, 5.319, 19.267], [-3.724, 5.33, 19.375], [-9.898, 1.304, 19.383], [-9.896, 3.995, 19.36], [-0.553, 5.245, 19.538]]}, "structure_relaxed_in_r2scan": {"lattice_angstrom": [[0.0, 5.329, 0.0], [-12.307, 0.0, 0.0], [4.329, 1.446, 33.317]], "species": ["Nb", "Ir", "Nb", "Nb", "Nb", "Nb", "Nb", "Nb", "Ir", "Ir", "Nb", "Si", "Si", "Si", "Si", "Si", "Si", "Si", "C", "C", "C", "C", "C", "C", "C", "C", "Si", "Si", "Si", "Si", "Si", "Si", "Si", "Si", "C", "C", "C", "C", "C", "C", "C", "C", "Si", "Si", "Si", "Si", "Si", "Si", "Si", "Si", "C", "C", "C", "C", "C", "C", "C", "C", "Si", "Si", "Si", "Si", "Si", "Si", "Si", "Si", "C", "C", "C", "C", "C", "C", "C", "C", "Si", "Si", "Si", "Si", "Si", "Si", "Si", "Si", "C", "C", "C", "C", "C", "C", "C", "C", "Si", "Si", "Si", "Si", "Si", "Si", "Si", "Si", "C", "C", "C", "C", "C", "C", "C", "C", "Si", "Si", "Si", "Si", "Si", "Si", "Si", "Si", "C", "C", "C", "C", "C", "C", "C", "C", "Si", "Si", "Si", "Si", "Si", "Si", "Si", "Si", "C", "C", "C", "C", "C", "C", "C", "C", "Si", "Si", "Si", "Si", "Si", "Si", "Si", "Si", "Si", "Nb", "Nb", "Nb", "Ir", "Nb", "Nb", "Nb", "Ir", "Nb", "Nb", "Nb", "Nb", "Nb", "Ir", "Nb", "Ir", "Nb", "Nb", "Ir", "Nb", "Nb", "Nb", "Nb", "Ir", "Nb", "Nb", "Ir", "Nb", "Nb", "Nb"], "cartesian_positions_angstrom": [[-6.958, 1.095, -13.476], [-11.801, 1.254, -13.038], [-4.639, 0.982, -11.917], [-9.696, 5.387, -11.822], [-9.53, 2.752, -11.814], [-6.497, 3.819, -11.662], [-0.081, 3.814, -11.717], [-1.73, 1.128, -11.557], [-2.962, 3.757, -11.419], [-7.39, 1.131, -10.96], [-11.912, 1.451, -10.082], [-4.663, 4.324, -9.848], [-8.032, 4.458, -9.782], [-10.753, 4.177, -9.738], [-3.325, 1.96, -9.754], [-1.458, 4.598, -9.739], [-5.783, 2.081, -9.669], [-9.313, 1.591, -9.604], [-4.615, 4.477, -7.926], [-12.289, 1.756, -7.885], [-7.741, 4.42, -7.895], [-1.545, 4.447, -7.879], [-3.09, 1.826, -7.876], [-10.769, 4.386, -7.842], [-6.115, 1.826, -7.835], [-9.227, 1.73, -7.77], [-1.511, 2.653, -7.288], [-6.165, 0.017, -7.302], [-12.308, 0.001, -7.253], [-3.082, 0.032, -7.275], [-10.794, 2.62, -7.204], [-7.683, 2.657, -7.232], [-4.596, 2.712, -7.193], [-9.249, 5.283, -7.186], [-9.236, -0.016, -5.315], [-10.768, 2.655, -5.318], [-6.16, 5.332, -5.38], [-7.69, 2.665, -5.34], [-3.081, 5.341, -5.367], [-4.608, 2.685, -5.321], [0.0, -0.009, -5.347], [-1.536, 2.665, -5.367], [-10.777, 4.43, -4.708], [-0.005, 1.77, -4.722], [-7.688, 4.439, -4.717], [-9.231, 1.771, -4.712], [-4.617, 4.458, -4.723], [-6.151, 1.78, -4.724], [-1.541, 4.438, -4.733], [-3.068, 1.785, -4.724], [-10.768, 4.441, -2.831], [0.0, 1.776, -2.831], [-7.692, 4.441, -2.831], [-9.23, 1.776, -2.831], [-4.615, 4.441, -2.831], [-6.153, 1.776, -2.831], [-1.538, 4.441, -2.831], [-3.077, 1.776, -2.831], [0.0, 3.553, -2.204], [-1.538, 0.888, -2.204], [-9.23, 3.553, -2.204], [-10.768, 0.888, -2.204], [-6.153, 3.553, -2.204], [-7.692, 0.888, -2.204], [-3.077, 3.553, -2.204], [-4.615, 0.888, -2.204], [0.0, 3.553, -0.317], [-1.538, 0.888, -0.317], [-9.23, 3.553, -0.317], [-10.768, 0.888, -0.317], [-6.153, 3.553, -0.317], [-7.692, 0.888, -0.317], [-3.077, 3.553, -0.317], [-4.615, 0.888, -0.317], [-9.23, 0.0, 0.314], [-10.768, 2.664, 0.314], [-6.153, 5.329, 0.314], [-7.692, 2.664, 0.314], [-3.077, 5.329, 0.314], [-4.615, 2.664, 0.314], [0.0, 0.0, 0.314], [-1.538, 2.664, 0.314], [-9.23, 0.0, 2.206], [-10.768, 2.664, 2.206], [-6.153, 5.329, 2.206], [-7.692, 2.664, 2.206], [-3.077, 5.329, 2.206], [-4.615, 2.664, 2.206], [0.0, 0.0, 2.206], [-1.538, 2.664, 2.206], [0.0, 3.553, 2.831], [-1.538, 0.888, 2.831], [-9.23, 3.553, 2.831], [-10.768, 0.888, 2.831], [-6.153, 3.553, 2.831], [-7.692, 0.888, 2.831], [-3.077, 3.553, 2.831], [-4.615, 0.888, 2.831], [-0.001, 3.56, 4.716], [-1.543, 0.894, 4.712], [-9.229, 3.547, 4.722], [-10.761, 0.89, 4.716], [-6.158, 3.554, 4.726], [-7.692, 0.883, 4.727], [-3.08, 3.549, 4.718], [-4.622, 0.888, 4.722], [-10.761, 4.443, 5.343], [0.006, 1.78, 5.326], [-7.7, 4.435, 5.361], [-9.223, 1.773, 5.362], [-4.613, 4.439, 5.344], [-6.16, 1.78, 5.352], [-1.545, 4.449, 5.334], [-3.084, 1.77, 5.347], [-12.298, 1.783, 7.194], [-1.55, 4.451, 7.217], [-10.763, 4.445, 7.226], [-6.163, 1.782, 7.244], [-4.611, 4.438, 7.236], [-3.089, 1.764, 7.246], [-9.22, 1.775, 7.268], [-7.705, 4.434, 7.265], [-1.527, 2.666, 7.808], [-12.304, 0.009, 7.826], [-6.153, 5.327, 7.841], [-10.771, 2.671, 7.865], [-4.63, 2.668, 7.871], [-3.083, 5.313, 7.891], [-9.244, 5.329, 7.904], [-7.687, 2.663, 7.924], [-1.511, 2.673, 9.657], [-12.301, 0.027, 9.683], [-6.15, 5.316, 9.694], [-10.778, 2.682, 9.739], [-4.633, 2.663, 9.773], [-9.256, 5.339, 9.843], [-7.669, 2.663, 9.862], [-3.093, 5.308, 9.869], [-3.064, 1.811, 10.268], [0.003, 1.782, 10.427], [-1.461, 4.429, 10.371], [-7.66, 4.504, 10.427], [-10.842, 4.43, 10.458], [-9.289, 1.81, 10.442], [-6.094, 1.687, 10.478], [-4.705, 4.421, 10.531], [-2.215, 2.646, 12.272], [-7.697, 2.721, 12.348], [-9.224, 5.319, 12.534], [-2.886, 5.304, 12.515], [-5.994, 5.414, 12.664], [-12.268, 4.051, 12.851], [-12.303, 1.435, 13.061], [-4.908, 2.755, 13.111], [-9.932, 2.659, 13.864], [-2.528, 2.744, 14.643], [-4.287, 5.385, 14.796], [-7.356, 1.348, 14.849], [-7.34, 4.037, 14.841], [-10.433, 5.307, 14.931], [-1.269, 5.305, 15.056], [-0.052, 2.705, 15.65], [-4.997, 2.686, 15.962], [-9.874, 2.675, 16.527], [-11.775, 5.356, 17.188], [-8.678, 5.329, 17.078], [-2.532, 1.287, 17.204], [-2.553, 3.994, 17.235], [-5.567, 5.326, 17.046], [-7.483, 2.65, 17.651], [-0.112, 2.634, 18.357], [-5.051, 2.653, 18.712], [-6.919, 5.319, 19.225], [-3.858, 5.33, 19.326], [-10.068, 1.298, 19.338], [-10.041, 3.979, 19.316], [-0.666, 5.248, 19.496]]}}], "notes_on_the_results": {"notes": ["the search could add or remove atoms at the chemical potentials given, as if from a reservoir, and the interface energy includes what that gained; had the two crystals been their only source, with pure elements left over, the same cells would give 2.06 J/m², or less if those elements reacted in turn"]}, "run_times": ["structure search with the learned potential PET-MAD (177 atoms): 1,042 s on 16 vCPUs (AMD EPYC).", "r²SCAN relaxation in our DFT code (177 atoms): 491 s on 16 vCPUs (AMD EPYC).", "r²SCAN single point in our DFT code (177 atoms): 479 s on 16 vCPUs (AMD EPYC)."]}